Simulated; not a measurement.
{"formula": "Mg2TeS", "space_group": "P3m1", "property": "point defect", "of": {"defect": "S vacancy"}, "method": {"name": "r²SCAN+rVV10 supercell at one k-point, searched from several starting structures in PBEsol, corrected for its size, and set against HSE06's band edges", "program": "VASP 6.6.1, with our DFT code for the band edges and the permittivity, and pydefect 0.10.1 for the correction", "known_error": "Seven anion vacancies' levels were 0.6 eV from measured ones on average; formation energies were 0.5 eV off for Schottky and Frenkel pairs, nearly all in halides, and a like calculation of neutral oxygen vacancies was 0.8 eV off."}, "notes": ["Charges from +2 to −2 were calculated, in a supercell of 48 atoms whose images lie 11.0 Å apart. There, at one mean-value k-point, away from Γ, VASP relaxed 14 defect structures with PBEsol, and then, with r²SCAN+rVV10, the best at each charge that the defect held. A relaxation stops, often at its first step in the second functional, once it is predicted to gain under 4 meV more in the first or 8 meV in the second, and that gain is counted. One that runs out of steps may have up to 50 meV left. The size correction (after Kumagai and Oba) uses a static permittivity of 7.0 to 7.7 by axis.", "Only the nearest neighbours are listed, so longer bonds may be left out.", "The remaining notes are on the crystal's structure and ground state.", "The gap in r²SCAN+rVV10 is typically 20 to 30% too narrow, by our tests.", "With spin–orbit coupling a gap in r²SCAN+rVV10 is usually too narrow, so it needn't be nearer the real one than the gap without."], "caution": "Some of these results are doubtful; see the notes after them.", "values": {"host_band_gap_eV": 2.4, "stable_charges": [2, 0], "further_charges_may_be_stable": true, "transition_levels": [{"charges": "+2/0", "above_valence_band_eV": 1.11, "below_conduction_band_eV": 1.28}], "formation_energy_with_fermi_level_at_valence_band_top_eV": {"+2": -0.95, "+1": 0.25, "0": 1.28, "-1": 3.81, "-2": 6.83}, "formation_energy_with_fermi_level_in_mid_gap_eV": 1.28, "growth_for_these_energies": {"favours_the_defect": "most", "chemical_potentials_from_elements_at_0_K_eV": {"S": -3.4}, "in_equilibrium_with": ["the phases into which the crystal would decompose, in its place", "elemental Mg", "solid MgS from the Materials Project"]}, "opposite_growth": {"chemical_potentials_from_elements_at_0_K_eV": {"S": -1.43}, "in_equilibrium_with": ["the phases into which the crystal would decompose, in its place", "solid MgS from the Materials Project", "solid MgTe from the Materials Project", "solid MgTe₂ from the Materials Project"], "adds_to_formation_energy_eV": 1.97}, "capture_of_a_carrier": {"charge_before": 1, "captures": "hole", "zero_phonon_line_eV": 1.2, "relaxation_energy_eV": 1.34, "mean_phonon_energy_meV": null, "huang_rhys_factor": null, "classical_barrier_to_nonradiative_capture_eV": null, "emission_peak_if_radiative_eV": null, "emission_width_at_300_K_eV": null}}, "structure": {"cell": {"a": 4.275, "c": 6.96}, "sites": [["Mg", "1a", 0, 0, 0], ["Mg", "1b", "1/3", "2/3", 0.4371], ["Te", "1a", 0, 0, 0.5984], ["S", "1b", "1/3", "2/3", 0.0867]], "relaxed_in": "r²SCAN+rVV10", "starting_structure": "a calculated one from the Open Quantum Materials Database"}, "ground_state": {"method": "r²SCAN+rVV10", "program": "our DFT code", "energy_above_hull_meV_per_atom": 91, "magnetic_order": "none"}, "notes_on_the_results": {"notes": ["Aligned by the mean electrostatic potential, HSE06's valence-band top lies 0.30 eV below r²SCAN+rVV10's, and its conduction-band bottom 0.03 eV above r²SCAN+rVV10's, whose gap is 2.07 eV with the supercell's settings. These values leave out spin–orbit coupling, which narrows the ground state's gap by 0.27 eV. Unless it is said below, a deep level stays put while those edges move, so its depth changes by that edge's shift.", "The level (+2/0) takes more than one electron at once, but there the charge +1 lies 0.09 eV higher, so near that a negative U isn't shown. No negative state was found to be stable in the gap (though the crossing (0/−1) lies only 0.13 eV inside the conduction band).", "At a charge of +2, one Mg atom nearby moves 1.7 Å away from the site, and then has 3 Te at 2.65 Å and 1 S at 2.73 Å, while 3 other Mg atoms move 0.8 Å away from the site. At a charge of 0, its 4 nearest Mg (at first 2.44 to 2.54 Å away) move by up to 0.1 Å outwards and 0.6 Å inwards.", "At a charge of −2 it or the atoms near it can rearrange, but the best such structure that was found misses being stable by 0.75 eV where it comes nearest: its 4 nearest Mg (at first 2.44 to 2.54 Å away) move by 0.1 to 0.6 Å inwards.", "These energies put the crystal 91 meV per atom above its competing phases of other formulas, so it is taken as level with them, which narrows the chemical potentials' range or fixes them.", "At a charge of +1 the defect can capture a hole from the valence-band top, which frees 1.20 eV. The atoms then rearrange, by 12.2 amu^½ Å in mass-weighted distance, and give 1.34 eV to phonons, which is more than that, so it gives off no light. Of that relaxation, 0.32 eV is the correction for the cell's size, mostly for the ions' polarisation beyond it. The motion and its forces are only those within the cell. An atom moves by 1.5 Å or more, so that distance is too long if a like site lies nearer. By the forces that set off that motion, the phonons' mean energy is 20 meV, and so the Huang–Rhys factor is 69. The two states' parabolas cross 0.00 eV up, which is the classical barrier to capture without light. Any error in HSE06's gap passes into these energies. This capture is at the level (+2/+1), 1.20 eV above the valence-band top and 1.20 eV below the conduction-band bottom. That isn't among the levels above, since the state at a charge of +1 misses being stable by 0.09 eV where it comes nearest. In that state, with one unpaired electron and 40% of the atoms' spin on one Mg and two Te, its 4 nearest Mg (at first 2.44 to 2.54 Å away) move by up to 0.5 Å outwards and 0.2 Å inwards. One pair of parabolas doesn't describe so long a move, so the phonons' energy, the Huang–Rhys factor and the barrier can't be trusted. In our tests in GaN, this method's emission peaks were 0.15 to 0.9 eV too low.", "With the Fermi level at the conduction-band bottom, Te on S's site and a distant vacancy of Te together cost 0.7 eV less, so there this vacancy may turn into such a pair.", "With the Fermi level less than 0.47 eV above the valence-band top its energy is below zero, so it would form until it had pushed the Fermi level back. No growth is in equilibrium with so unstable a crystal. Its own atoms' chemical potentials are on average 0.09 eV higher than those that are used, and one element's may be many times that, which would shift the formation energies, but not the levels.", "The remaining notes are on the crystal's structure and ground state.", "Another structure of this formula, one from Alexandria in space group I-42d, lies 35 meV per atom below the crystal."]}, "run_times": {"this_property": ["Our DFT code, r²SCAN single point, 2 runs (4 atoms): 9 s (108 k-points) and 10 s (450 k-points) on 4 vCPUs (AMD EPYC).", "Our DFT code, r²SCAN single point with band energies, 2 runs (4 atoms, 108 k-points): 6 s (bands at 3 k-points) and 11 s (bands at 69 k-points) on 4 vCPUs (AMD EPYC).", "Our DFT code, HSE06 single point (4 atoms, 108 k-points): 23 s on 16 vCPUs (Intel Xeon).", "Our DFT code, r²SCAN single point with band energies (4 atoms, 240 k-points, bands at 4 k-points): 4 s on 4 vCPUs (Intel Xeon).", "Our DFT code, r²SCAN DFPT Γ-point phonons, permittivity and Born charges with their ground state (4 atoms, 196 k-points, further k-points of its own for the field's response): 49 s on 4 vCPUs (Intel Xeon).", "pydefect, finite-size charge corrections, 16 runs: 2 to 3 s each on 4 vCPUs, summing to 39 s.", "Its runs, timed or not, include those on the perfect crystal, and any on an element, but not those behind its hull of competing phases."]}}